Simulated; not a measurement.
{"formula": "LaIn4SnS8", "space_group": "R3m", "property": "Mössbauer parameters", "of": {"nucleus": "119Sn"}, "method": {"name": "r²SCAN+rVV10", "program": "dft", "known_error": "In our tests its isomer shifts missed 27 measured ones by 0.12 mm/s on average, and its splittings were typically a quarter off, and too large for tin(II)."}, "notes": ["The parameters are for atoms at rest. Velocities are for the γ ray of 23.87 keV. The splitting has the sign of eQVzz, for the excited level's tabulated quadrupole moment Q of −132 mb (Stone, IAEA, INDC(NDS)-0833, 2021).", "The isomer shift is against CaSnO₃ or SnO₂, from the density at the nucleus by a straight line that is fitted to the measured shifts of 27 sites. How well it ranks similar crystals hasn't been tested.", "Spin–orbit coupling is left out, which can move the gradients at and beside In and Sn. In our tests it moved some heavy elements' by next to nothing, and Bi's in Bi₂Se₃ by over half."], "values": {"sites": {"Sn": {"isomer_shift_mm_per_s": 3.58, "quadrupole_splitting_mm_per_s": 0.44, "Vzz_1e21_V_per_m2": -5.28, "asymmetry": 0, "Vzz_axis": "along c"}}}, "structure": {"cell": {"a": 7.696, "c": 21.282}, "sites": [["La", "3a", 0, 0, 0], ["In", "3a", 0, 0, 0.3744], ["In", "9b", 0.1671, 0.8329, 0.835], ["Sn", "3a", 0, 0, 0.6304], ["S", "3a", 0, 0, 0.2338], ["S", "3a", 0, 0, 0.7764], ["S", "9b", 0.159, 0.841, 0.0941], ["S", "9b", 0.1732, 0.8268, 0.5736]], "relaxed_in": "r²SCAN+rVV10", "starting_structure": "a calculated one from the Alexandria database"}, "ground_state": {"method": "r²SCAN+rVV10", "program": "dft", "energy_above_hull_meV_per_atom": 135, "magnetic_order": "none"}, "notes_on_the_results": {"notes": ["By Löwdin's projections, Sn's valence shell holds 1.82 s and 1.69 p electrons, of which the p orbital along the axis of Vzz holds 0.65 electrons, and the two across it 0.52 each on average. These counts move charge from anions to cations, so they compare only between sites with like neighbours, and to about 0.03 electron. In our tests an imbalance of under 0.2 electron followed the gradient poorly. In a few test crystals an s electron was worth about +3.6 mm/s of shift, and a p electron −0.4."]}, "run_times": {"this_property": ["r²SCAN+rVV10 single point with electric field gradients, 2 runs (14 atoms): 45 s (675 k-points) and 49 s (320 k-points) on 16 vCPUs (Intel Xeon).", "r²SCAN+rVV10 single point (14 atoms, 320 k-points): 41 s on 16 vCPUs (Intel Xeon).", "Together these used 36 vCPU-minutes."]}}